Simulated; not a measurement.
{"formula": "LiInMo3O8", "space_group": "P3m1", "property": "point defect", "of": {"defect": "Re on Mo's site"}, "method": {"name": "r²SCAN supercell at one k-point, searched from several starting structures in PBEsol, relaxed in VASP, given its energies by single points in our DFT code, corrected for its size, and set against HSE06's band edges", "program": "VASP 6.6.1 for the supercells' structures, with our DFT code for their energies, our DFT code for the band edges and the permittivity, and pydefect 0.10.1 for the correction", "known_error": "Twenty donors' levels were 0.15 eV from measured ones on average, but the seven deeper than 0.1 eV were 0.4 off and the worst 1.4; formation energies were 0.5 eV off for Schottky and Frenkel pairs, nearly all in halides, and a like calculation of neutral oxygen vacancies was 0.8 eV off. All those tests but the oxygen vacancies' had VASP's energies for the supercells, and not our DFT code's. The cells weren't relaxed again in our DFT code, which would usually change the energies only slightly. A capture's relaxation and emission peak are more sensitive to that."}, "notes": ["Charges from +3 to −1 were calculated, in a supercell of 78 atoms whose images lie 9.9 Å apart. There, at one mean-value k-point, away from Γ, VASP relaxed 17 defect structures with PBEsol, and then, with r²SCAN, the best at each charge that the defect held. A relaxation stops, often at its first step in the second functional, once it is predicted to gain under 4 meV more in the first or 8 meV in the second, and that gain is counted. One that runs out of steps may have up to 50 meV left. The size correction (after Kumagai and Oba) uses a static permittivity of 8.5 to 16.1 by axis.", "Where Re has a partly filled d or f shell, its levels are less sure, since r²SCAN misplaces such a shell.", "Each charge's spin was chosen at a k-point that splits degenerate levels, and in PBEsol unless another came close there, so a higher one may be the true one. Only the nearest neighbours are listed, so longer bonds may be left out. In such a compound of Mo, HSE06's gap may be too wide as well as too narrow, and the levels' depths err with it. The edges' error also passes into the formation energies of charged states, and of those with a shallow or localised carrier.", "Spin–orbit coupling is left out, though it is strong in the 5d shell of Re, so any level or spin that involves that shell is less sure.", "The remaining notes are on the crystal's structure and ground state.", "The gap in r²SCAN is typically 20 to 30% too narrow, by our tests."], "caution": "Some of these results are doubtful; see the notes after them.", "values": {"host_band_gap_eV": 2.68, "stable_charges": [1, 0], "further_charges_may_be_stable": true, "transition_levels": [{"charges": "+1/0", "above_valence_band_eV": 1.6, "below_conduction_band_eV": 1.08}], "formation_energy_with_fermi_level_at_valence_band_top_eV": {"+1": -1.38, "0": 0.22}, "formation_energy_with_fermi_level_in_mid_gap_eV": -0.04, "growth_for_these_energies": {"favours_the_defect": "most", "chemical_potentials_from_elements_at_0_K_eV": {"Re": 0.0, "Mo": -1.53}, "in_equilibrium_with": ["elemental Re", "solid In₂O₃ from the Materials Project", "solid Li₂MoO₄ from the Materials Project", "solid ReO₂ from the Materials Project"]}, "unpaired_electrons": {"+1": 0, "0": 1}, "capture_of_a_carrier": {"charge_before": 0, "captures": "hole", "zero_phonon_line_eV": 1.6, "relaxation_energy_eV": 0.47, "mean_phonon_energy_meV": 70, "huang_rhys_factor": null, "classical_barrier_to_nonradiative_capture_eV": null, "emission_peak_if_radiative_eV": 1.13, "emission_width_at_300_K_eV": 0.46}}, "structure": {"cell": {"a": 5.737, "c": 5.02}, "sites": [["Li", "1a", 0, 0, 0], ["In", "1b", "1/3", "2/3", 0.0331], ["Mo", "3d", 0.813, 0.187, 0.555], ["O", "1a", 0, 0, 0.3604], ["O", "1c", "2/3", "1/3", 0.8352], ["O", "3d", 0.1587, 0.8413, 0.7795], ["O", "3d", 0.5007, 0.4993, 0.3174]], "relaxed_in": "r²SCAN", "starting_structure": "a calculated one from the Materials Project"}, "ground_state": {"method": "r²SCAN", "program": "our DFT code", "energy_above_hull_meV_per_atom": 0, "magnetic_order": "none"}, "notes_on_the_results": {"notes": ["Aligned by the mean electrostatic potential, HSE06's valence-band top lies 0.56 eV below r²SCAN's, and its conduction-band bottom 0.39 eV above r²SCAN's, whose gap is 1.73 eV with the supercell's settings. Unless it is said below, a deep level stays put while those edges move, so its depth changes by that edge's shift.", "The formation energies and levels are from single points in our DFT code with r²SCAN, at the same k-point, on the structures that VASP relaxed: the perfect cell's and the defect's at charges of +1, 0 and −1. The elements' energies are our DFT code's too, as the chemical potentials are. The structures, the spins, the orbitals that decide which states count and the relaxation that follows a capture are VASP's. So are r²SCAN's own gap and band edges above, and the energy by which the perfect crystal traps a carrier, which therefore compares only roughly with the energies here.", "At a charge of +1, it has 6 O at 1.96 to 2.06 Å, where Mo had 6 O at 1.96 to 2.10 Å. At a charge of 0, with one unpaired electron and 72% of the atoms' spin on one Re, it has 6 O at 2.02 to 2.06 Å, where Mo had 6 O at 1.96 to 2.10 Å. At a charge of −1, it has 6 O at 2.01 to 2.08 Å, where Mo had 6 O at 1.96 to 2.10 Å.", "At a charge of 0 the defect can capture a hole from the valence-band top, which frees 1.60 eV. The atoms then move, by 1.1 amu^½ Å in mass-weighted distance, and give 0.47 eV to phonons, so the emission peaks at 1.13 eV. Of that relaxation, 0.19 eV is the correction for the cell's size, mostly for the ions' polarisation beyond it. The motion and its forces are only those within the cell. By the forces that set off that motion, the phonons' mean energy is 70 meV. That makes the band 0.43 eV wide at half its height in the cold, and 0.46 eV at 300 K. The classical barrier to capture and the Huang–Rhys factor are too sensitive to the small forces that were left on the initial structure to be given. Any error in HSE06's gap passes into these energies. Stiff modes rule the phonons' mean energy, so a Huang–Rhys factor made from it would be a lower bound. This isn't the light of a transition within Re's own d or f shells, which wasn't calculated. The hole is taken from its band's edge, though by this method it first traps itself in this crystal, by 0.43 eV, which would lower the zero-phonon line by as much. In our tests in GaN, this method's emission peaks were 0.15 to 0.9 eV too low.", "At a charge of −1, but for the move of the conduction-band bottom to HSE06's, electrons are bound hardly more deeply than in the perfect crystal, if at all, and may lie on the host. So that charge isn't counted. Whether a charge more negative than 0 is stable isn't known, since that turns on an energy that this method can't give.", "These numbers aren't settled, and are only for information. With the Fermi level at the valence-band top, the formation energy came out at 2.81 eV at a charge of −1. Counted from the valence-band top, the runs put the level (0/−1) at 2.59 eV.", "O₂ is taken as no richer than at 1000 K and 1 bar, and all else is at 0 K. With the Fermi level less than 1.38 eV above the valence-band top its energy is below zero, so it would form until it had pushed the Fermi level back."]}, "run_times": {"this_property": ["Our DFT code, r²SCAN single point (13 atoms, 80 k-points): 7 s on 4 vCPUs (Intel Xeon).", "Our DFT code, HSE06 single point with band energies (13 atoms, 80 k-points, bands at 2 k-points): 38 s on 16 vCPUs (Intel Xeon).", "Our DFT code, r²SCAN single point with band energies (13 atoms, 150 k-points, bands at 4 k-points): 11 s on 4 vCPUs (Intel Xeon).", "Our DFT code, r²SCAN DFPT Γ-point phonons, permittivity and Born charges with their ground state (13 atoms, 150 k-points, further k-points of its own for the field's response): 49 s on 16 vCPUs (Intel Xeon).", "pydefect, finite-size charge corrections, 19 runs: 2 to 3 s each on 4 vCPUs (AMD EPYC), summing to 46 s.", "Our DFT code, r²SCAN single point, 4 runs (78 atoms, 1 k-point): from 30 s to 60 s (spin-polarised) on 4 vCPUs (Intel Xeon), summing to 2.5 min.", "Its runs, timed or not, include those on the perfect crystal, and any on an element, but not those behind its hull of competing phases."]}}